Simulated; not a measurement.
{"formula": "Cs2ReClF5", "space_group": "I4mm", "property": "relaxed structure and formation energy", "method": {"name": "r²SCAN", "program": "dft", "known_error": "On oxides and halides in our tests, it missed measured formation enthalpies by 0.07 eV per atom and volumes by 1% on average. Its competing phases and elements may have used any of our builds. Put on one zero, their energies agreed within 0.13 meV per atom in nine of ten, but about one magnetic run in fifty ended in another state."}, "notes": ["A learned potential took the relaxation's first steps, and DFT finished it. No distortion of lower symmetry was looked for, except any that an order of spins or orbitals brings, so the crystal may be unstable against one.", "The values with spin–orbit coupling rest on a further run, with no atom moved and the spins started along c. All the others leave it out.", "The hull is built from a list of measured and predicted phases of these elements, in the same method. Most of those were relaxed by a learned potential and then loosely by DFT, which in a few left the potential's cell as it was.", "In our tests the cohesive energies of 22 transition metals missed by 0.4 eV per atom on average, and a compound carries its elements' errors in proportion.", "A label such as F1 counts that element's sites, in the structure's order.", "The formation energy is relative to bcc Cs, hcp Re, Cl₂ molecules and F₂ molecules.", "Our list of phases has no other structure of this formula, so none was compared.", "Its gap is called direct or indirect in the zone of the magnetic cell, which is twice as large as the crystal's primitive cell and folds its bands.", "With spin–orbit coupling a gap in r²SCAN is usually too narrow, so it needn't be nearer the real one than the gap without.", "The magnetic orders were compared without spin–orbit coupling, which is strong on Re, and can change which is lowest.", "r²SCAN can choose the wrong magnetic order, or give one to a crystal that really has none."], "caution": "Some of these results are doubtful; see the notes after them.", "values": {"formation_energy_eV_per_atom": -2.582, "energy_above_hull_meV_per_atom": 25, "cohesive_energy_eV_per_atom": 4.2, "band_gap_eV": 2.46, "gap_is_direct": false, "least_direct_gap_eV": 2.48, "density_g_per_cm3": 4.75, "volume_Å3_per_atom": 22.63, "magnetic_order": "antiferromagnetic", "kind_of_order_is_decided_in_this_method": true, "net_moment_μB_per_formula_unit": 0.0, "formation_energy_with_spin_orbit_eV_per_atom": -2.574, "band_gap_with_spin_orbit_eV": 2.18, "dimensions_of_bonding": 3, "is_polar": true, "nearest_neighbours_Å": {"Re–F": 1.95, "Re–Cl": 2.36, "Cs–F": 3.27}, "neighbours": {"Cs": "10 F (4 at 3.27, 4 at 3.29 and 2 at 3.45 Å) and 2 Cl at 3.45 Å [distorted CsF₁₀Cl₂ cuboctahedron]", "Re": "5 F (1 at 1.95 and 4 at 1.96 Å) and 1 Cl at 2.36 Å [ReF₅Cl octahedron]", "Cl": "1 Re at 2.36 Å and 4 Cs at 3.45 Å", "F1": "1 Re at 1.95 Å and 4 Cs at 3.45 Å", "F2": "1 Re at 1.96 Å and 4 Cs (2 at 3.27 and 2 at 3.29 Å)"}, "lowest_mixture_of_other_formulas": [{"formula": "Cs2ReF6", "space_group": "P-3m1", "share_of_atoms": 0.833, "formation_energy_eV_per_atom": -2.798, "structure_is_from": "the Materials Project"}, {"formula": "Cs2ReCl6", "space_group": "Fm-3m", "share_of_atoms": 0.167, "formation_energy_eV_per_atom": -1.654, "structure_is_from": "the Materials Project"}], "energy_above_that_mixture_meV_per_atom": 25}, "structure": {"cell": {"a": 6.872, "c": 8.625}, "sites": [["Cs", "4b", 0, 0.5, 0], ["Re", "2a", 0, 0, 0.2428], ["Cl", "2a", 0, 0, 0.9689], ["F", "2a", 0, 0, 0.4688], ["F", "8c", 0.202, 0.202, 0.2479]], "relaxed_in": "r²SCAN", "before_relaxation": {"source": "a calculated one from the Alexandria database", "space_group": "I4mm", "cell": {"a": 6.955, "c": 8.94}, "sites": [["Cs", "4b", 0, 0.5, 0], ["Re", "2a", 0, 0, 0.2421], ["Cl", "2a", 0, 0, 0.9768], ["F", "2a", 0, 0, 0.4642], ["F", "8c", 0.2021, 0.2021, 0.2464]]}}, "notes_on_the_results": {"notes": ["The lowest orders that were compared lie within 1 meV per magnetic atom of each other, so in this method the crystal would order only below about 10 K, if at all, unless other pairs of spins couple more strongly.", "Without a U, the gap in r²SCAN of a compound with moments on an open d shell can be several times too narrow."]}, "run_times": {"relaxation_and_ground_state": ["The learned potential PET-MAD, first guess at the structure, which DFT may not use (9 atoms): 12 s on 4 vCPUs (Intel Xeon).", "r²SCAN single point, 8 runs: from 6 s (9 atoms, 75 k-points, light settings) to 30 s (9 atoms, 192 k-points, spin-polarised) on 4 vCPUs (Intel Xeon), summing to 2.3 min.", "r²SCAN single point (18 atoms, 96 k-points, spin-polarised): 14 s on 16 vCPUs (Intel Xeon).", "r²SCAN relaxation (9 atoms, 75 k-points, spin-polarised, 6 steps): 23 s on 4 vCPUs (Intel Xeon).", "r²SCAN single point with band energies, 3 runs (18 atoms, spin-polarised): from 23 s (96 k-points, bands at 14 k-points) to 36 s (96 k-points, bands at 44 k-points) on 16 vCPUs (Intel Xeon), summing to 82 s.", "r²SCAN+SOC single point with band energies, 2 runs (18 atoms, 3×3×3 k-mesh): 20 s (with a search for the band edges over many further k-points) and 48 s (bands at 11 k-points) on 16 vCPUs (Intel Xeon).", "Together these used 55 vCPU-minutes."]}}